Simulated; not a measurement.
{"formula": "UIr2Si2", "space_group": "I4/mmm", "property": "Bader charges", "method": {"name": "r²SCAN, with Bader's analysis of the density", "program": "our DFT code", "known_error": "In our tests on over 100 crystals, our DFT code's and VASP's mean charges of an element differed by 0.01 e in the median, and by about 0.3 e at most, in perchlorates, where our DFT code's match a calculation with all the electrons."}, "notes": ["A Bader charge is not an oxidation state: in a salt it's usually smaller, and in an alloy it also counts how the atoms share the space.", "Our own script averages the atoms' charges, and gives any maximum of the density on a bond between two like atoms of a non-metal or metalloid to those atoms.", "Electrons between the atoms, as in an electride, count as an atom's unless the density has a maximum there.", "The values leave out spin–orbit coupling.", "The remaining notes are on the crystal's structure and ground state.", "A partly filled 5f shell has several states in r²SCAN, and a calculation can end in one that is up to 0.1 eV per atom above the lowest, with another gap and another ranking of the magnetic orders. In our tests, r²SCAN's volumes for metals with moments on uranium ran from 4% too small to 7% too large.", "DFT can miss strong correlation in the 5f bands of uranium, so the real states at the Fermi level may be quite different.", "r²SCAN can give a metal moments that are too large, or that the real one lacks, and can choose the wrong order."], "caution": "The crystal's structure or ground state is in some doubt; see the notes after the results.", "values": {"mean_charges_e": {"U": 1.65, "Ir": -1.47, "Si": 0.65}, "mean_basin_volumes_Å3": {"U": 19.4, "Ir": 20.1, "Si": 11.5}}, "structure": {"cell": {"a": 4.065, "c": 9.998}, "sites": [["U", "2a", 0, 0, 0], ["Ir", "4d", 0, 0.5, 0.25], ["Si", "4e", 0, 0, 0.3803]], "relaxed_in": "r²SCAN", "starting_structure": "a calculated one from the Materials Project"}, "ground_state": {"method": "r²SCAN", "program": "our DFT code", "energy_above_hull_meV_per_atom": 0, "magnetic_order": "antiferromagnetic"}, "notes_on_the_results": {"notes": ["The remaining notes are on the crystal's structure and ground state.", "The ground state's moments on uranium are the spins alone, without the orbital moments that spin–orbit coupling brings. The real moments on uranium, and their order, may be quite different, and in many such metals they vanish."]}, "run_times": {"this_property": ["Our DFT code, r²SCAN single point with Bader charges (10 atoms, 576 k-points, spin-polarised): 43 s on 16 vCPUs (AMD EPYC)."]}}